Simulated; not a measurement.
{"formula": "CaY4Te5", "space_group": "I4/m", "property": "relaxed structure and formation energy", "method": {"name": "r²SCAN+rVV10", "program": "dft"}, "notes": ["A learned potential took the relaxation's first steps, and DFT finished it. No distortion of lower symmetry was looked for, except any that an order of spins or orbitals brings, so the crystal may be unstable against one.", "The values with spin–orbit coupling rest on a further run, with no atom moved. All the others leave it out.", "The hull is built from a list of measured and predicted phases of these elements, in the same method. Most of those were relaxed by a learned potential and then loosely by DFT, which in a few left the potential's cell as it was.", "In our tests the cohesive energies of 22 transition metals missed by 0.4 eV per atom on average, and a compound carries its elements' errors in proportion.", "The states at the Fermi level are averaged over about 0.1 eV.", "A label such as Te1 counts that element's sites, in the structure's order.", "The formation energy is relative to fcc Ca, hcp Y (ferromagnetic in r²SCAN+rVV10, unlike the real metal; the moments lower that metal by about 40 meV per Y atom) and trigonal Te.", "Our list of phases has no other structure of this formula, so none was compared."], "values": {"formation_energy_eV_per_atom": -1.612, "energy_above_hull_meV_per_atom": 36, "cohesive_energy_eV_per_atom": 4.82, "band_gap_eV": 0.0, "states_at_fermi_level_per_eV_per_atom": 0.5, "unenhanced_sommerfeld_coefficient_mJ_per_K2_per_mol_of_atoms": 1.19, "density_g_per_cm3": 5.86, "volume_Å3_per_atom": 29.29, "magnetic_order": "none", "formation_energy_with_spin_orbit_eV_per_atom": -1.602, "band_gap_with_spin_orbit_eV": 0.0, "states_at_fermi_level_with_spin_orbit_per_eV_per_atom": 0.51, "dimensions_of_bonding": 3, "is_polar": false, "nearest_neighbours_Å": {"Y–Te": 3.07, "Ca–Te": 3.08}, "neighbours": {"Ca": "6 Te (2 at 3.08 and 4 at 3.09 Å) [CaTe₆ octahedron]", "Y": "6 Te (1 at 3.07, 3 at 3.08 and 2 at 3.09 Å) [YTe₆ octahedron]", "Te1": "2 Ca at 3.08 Å and 4 Y at 3.09 Å", "Te2": "5 Y (1 at 3.07, 3 at 3.08 and 1 at 3.09 Å) and 1 Ca at 3.09 Å"}, "lowest_mixture_of_other_formulas": [{"formula": "YTe", "space_group": "P6_3/mmc", "share_of_atoms": 0.8, "formation_energy_eV_per_atom": -1.578, "structure_is_by_analogy": true}, {"formula": "CaTe", "space_group": "Fm-3m", "share_of_atoms": 0.2, "formation_energy_eV_per_atom": -1.927, "structure_is_from": "the Materials Project"}], "energy_above_that_mixture_meV_per_atom": 36}, "structure": {"cell": {"a": 9.751, "c": 6.16}, "sites": [["Ca", "2a", 0, 0, 0], ["Y", "8h", 0.1998, 0.3982, 0], ["Te", "2b", 0, 0, 0.5], ["Te", "8h", 0.0991, 0.699, 0]], "relaxed_in": "r²SCAN+rVV10", "before_relaxation": {"source": "a calculated one from the Alexandria database", "space_group": "I4/m", "cell": {"a": 9.81, "c": 6.206}, "sites": [["Ca", "2a", 0, 0, 0], ["Y", "8h", 0.2004, 0.3984, 0], ["Te", "2b", 0, 0, 0.5], ["Te", "8h", 0.099, 0.6986, 0]]}}, "notes_on_the_results": {"notes": ["Through its 6 Te, Ca shares edges with 12 Y, and corners with 2 Ca (Ca–Te–Ca 180°) and 4 Y. Through its 6 Te, Y shares edges with 3 Ca and 9 Y, and corners with 1 Ca and 5 Y (Y–Te–Y 179 to 180°).", "The YTe in the mixture lies 35 meV per atom below a measured form, which is in space group Fm-3m (COD 9008769).", "No lower state came from starting with parallel or opposed spins."], "on_the_method": {"known_error": "On compounds with a large volume per atom in our tests, it missed measured formation enthalpies by 0.06 eV per atom and volumes by 1.7% on average. Its competing phases and elements may have used any of our builds. Put on one zero, their energies agreed within 0.13 meV per atom in nine of ten, but about one magnetic run in fifty ended in another state."}}, "run_times": {"relaxation_and_ground_state": ["The learned potential PET-MAD, first guess at the structure, which DFT may not use (10 atoms): 12 s on 4 vCPUs (AMD EPYC).", "r²SCAN+rVV10 single point, 2 runs (10 atoms): 12 s (108 k-points, light settings) and 13 s (32 k-points, spin-polarised) on 4 vCPUs (AMD EPYC).", "r²SCAN+rVV10 single point, 9 runs: from 8 s (10 atoms, 108 k-points, spin-polarised, light settings) to 20 s (20 atoms, 54 k-points, spin-polarised, light settings) on 16 vCPUs (AMD EPYC), summing to 1.7 min.", "r²SCAN+rVV10 relaxation (10 atoms, 160 k-points, 5 steps): 14 s on 16 vCPUs (AMD EPYC).", "r²SCAN+rVV10 single point with band energies (10 atoms, 160 k-points, bands at 112 k-points): 13 s on 16 vCPUs (AMD EPYC).", "r²SCAN+rVV10 single point with density of states (10 atoms, 81 k-points, 648-point k-mesh for the density of states): 11 s on 16 vCPUs (AMD EPYC).", "r²SCAN+rVV10+SOC single point with density of states (10 atoms, 81 k-points, 648-point k-mesh for the density of states): 32 s on 16 vCPUs (AMD EPYC).", "Together these used 48 vCPU-minutes."]}}